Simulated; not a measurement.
{"material": "amorphous Pb₃₆Zr₃₄Al₃₀ oxide", "nominal_atomic_percent": {"Al": 12.05, "O": 59.84, "Pb": 14.46, "Zr": 13.65}, "how_its_cells_were_made": "The learned potential PET-MAD-S 1.6 cooled 6 melts of about 100 atoms (starting temperature 4000 to 4400 K) at 89 to 98 K/ps, with its pressure corrected to DFT's, to 45% of their starting temperature, and then to 300 K in a few ps. VASP, in r²SCAN+rVV10 without spin, then relaxed each glass's atoms and volume at 0 K. Springs kept the hot anions from pairing. So fast a quench leaves more disorder than a real glass has, and the composition may really crystallise or unmix.", "cell": "Number 6 of 6. One cell's values scatter about the glass's.", "atoms_in_the_cell": {"Al": 12, "O": 61, "Pb": 15, "Zr": 14}, "structure": {"method": "A learned potential's quench, last relaxed in r²SCAN+rVV10 by our DFT code.", "cubic_cell_side_angstrom": 11.39, "positions_angstrom": {"Al": [[4.79, 4.46, 3.67], [4.89, 11.16, 4.98], [9.4, 8.57, 0.99], [6.6, 2.19, 4.37], [5.91, 5.28, 8.43], [7.78, 2.2, 7.7], [0.08, 4.35, 2.88], [6.87, 10.02, 0.88], [7.29, 9.4, 4.23], [1.77, 7.71, 6.41], [2.39, 9.61, 3.79], [5.78, 1.3, 2.03]], "O": [[10.66, 1.01, 4.57], [4.98, 7.98, 10.04], [4.72, 0.61, 6.53], [7.63, 7.65, 4.49], [6.04, 5.72, 3.68], [2.83, 1.75, 2.96], [0.68, 3.11, 9.9], [9.75, 10.21, 1.6], [3.32, 5.16, 4.49], [3.48, 2.01, 8.53], [7.13, 1.3, 9.1], [6.93, 2.1, 6.13], [1.64, 5.85, 9.11], [1.8, 1.27, 0.18], [6.76, 9.24, 2.57], [9.96, 4.07, 0.22], [3.25, 8.0, 7.34], [7.56, 3.06, 11.18], [5.68, 0.74, 3.74], [2.5, 7.92, 10.9], [8.29, 2.01, 3.72], [5.15, 3.23, 4.89], [0.95, 3.7, 1.48], [10.46, 8.18, 11.04], [8.9, 0.78, 7.21], [5.9, 9.75, 5.26], [2.08, 8.22, 4.77], [9.27, 7.41, 2.32], [0.43, 6.04, 3.11], [9.07, 3.26, 8.39], [5.14, 10.15, 0.46], [8.68, 10.46, 4.36], [3.18, 10.86, 4.72], [6.29, 3.62, 7.99], [7.61, 5.35, 1.34], [10.11, 1.13, 10.31], [7.68, 8.32, 0.52], [4.61, 1.66, 0.79], [6.17, 6.44, 7.13], [3.02, 9.13, 2.24], [9.75, 4.14, 3.1], [7.13, 5.6, 9.69], [0.41, 7.94, 7.54], [3.46, 4.08, 7.06], [10.13, 5.8, 9.35], [7.63, 10.5, 10.61], [3.2, 3.74, 10.86], [1.38, 6.04, 6.12], [9.29, 1.78, 1.24], [5.27, 7.03, 1.36], [0.64, 3.96, 7.34], [4.31, 5.42, 9.13], [0.72, 3.36, 4.21], [2.05, 1.87, 5.84], [3.97, 4.32, 2.11], [0.92, 10.5, 3.47], [9.91, 6.01, 6.1], [9.17, 9.45, 8.06], [0.05, 1.1, 2.12], [7.15, 0.38, 1.39], [6.34, 2.95, 2.57]], "Pb": [[2.57, 6.5, 2.83], [7.32, 7.98, 9.67], [5.42, 4.79, 0.24], [3.78, 0.5, 10.5], [7.25, 10.66, 8.03], [7.64, 5.6, 5.58], [0.81, 10.5, 1.16], [11.0, 9.45, 9.21], [10.12, 10.6, 6.14], [11.02, 1.9, 8.28], [0.24, 6.14, 11.13], [10.47, 7.5, 4.23], [4.88, 7.52, 5.58], [9.81, 2.99, 5.2], [2.63, 0.24, 7.21]], "Zr": [[8.74, 4.41, 10.02], [4.15, 8.47, 0.62], [9.52, 0.45, 2.89], [1.97, 4.13, 5.7], [11.21, 5.88, 7.59], [7.13, 7.05, 2.38], [3.32, 7.19, 9.2], [11.22, 2.3, 0.29], [2.85, 2.81, 1.27], [2.46, 3.89, 9.06], [8.14, 1.02, 10.89], [8.28, 3.52, 1.83], [4.89, 2.63, 6.9], [1.36, 1.12, 4.02]]}}, "density": {"method": "The volume that VASP's r²SCAN+rVV10 gave after the learned potential's quench.", "known_error": "It was 4% from the measured density (root mean square) in 45 oxide glasses and dense films.", "g_per_cm3": 6.39}, "thermal_conductivity": {"method": "Calculated by the harmonic theory of Allen and Feldman, in r²SCAN+rVV10 without spin, by our plane-wave PAW DFT code. That relaxed the cell's atoms again at its volume, to 0.003 eV/Å, and found its force constants by perturbation theory, at 500 eV and Γ. They were interpolated to 4×4×4 wavevectors, with the long-ranged forces of the Born charges. A mode's diffusivity sums its couplings to the others by the heat flux, and we gave that sum's delta function a Gaussian's standard deviation of 1 meV, which is four spacings of the lower half of the modes. The modes have Bose–Einstein statistics, and the structure is frozen at every temperature. Anharmonicity, the long free paths of sound waves, any electrons' heat and a film's interfaces are left out.", "known_error": "It usually reads low, and it failed its check on films. For about 55 bulk oxide glasses at room temperature, it gave a median 0.8 of the measured value, and 0.65 to 1.1 for eight in ten. About a quarter of those were measured as diffusivities, which we multiplied by our own heat capacities. For 19 oxide and nitride films the median was 0.8 too, but that range was 0.5 to 1.6, and it predicted the changes between one laboratory's films no better than assuming none. In–Zn and In–Ga–Zn oxides read 0.45 to 0.75, and no oxide of Hf or Zr could be checked. Other temperatures are nearly unchecked, and the cold values can be much lower still, as Si₃N₄'s was at 100 K.", "at_300_k_w_per_m_k": 0.68, "along_x_y_and_z_at_300_k_w_per_m_k": [0.674, 0.645, 0.722], "by_temperature_w_per_m_k": {"100 K": 0.322, "150 K": 0.46, "200 K": 0.561, "250 K": 0.631, "300 K": 0.68, "400 K": 0.74, "500 K": 0.773, "600 K": 0.793}}, "dielectric_response": {"method": "Perturbation theory in r²SCAN+rVV10 by our DFT code, on a shifted 2×2×2 mesh, with the ions' part from the harmonic modes at Γ. One soft mode can dominate that part in a cell.", "known_error": "These weren't themselves checked against measurements. In 356 oxide cells both constants were a median 2% above those of a method in VASP, whose static constant erred by about 25% against measured oxides. That one was 1.6 to 1.8 times too high for five of nine films with much La or Zr, and only 0.4 to 0.6 of the four highest measured constants, those of Nb₂O₅, SrTa₂O₆, LaLuO₃ and a bismuth borate.", "electronic_dielectric_constant": 4.49, "static_dielectric_constant": 19.2, "mean_born_charges_e": {"Al": 2.95, "O": -2.45, "Pb": 2.97, "Zr": 4.97}}, "run_times": ["r²SCAN+rVV10 relaxation, perturbation theory with a field and Allen–Feldman sums in our DFT code (102 atoms): 701 s on 16 vCPUs (AMD EPYC)."]}